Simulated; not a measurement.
{"formula": "C6H4Ag2AsNO6", "space_group": "P2_1", "property": "electric field gradients and quadrupole couplings", "method": {"name": "r²SCAN+rVV10", "program": "dft", "known_error": "In our tests on 74 crystals, 83 quadrupole couplings of various elements lay typically 10% from the measured ones, and within 25% four times in five, though small ones can be far off."}, "notes": ["The gradients are for atoms at rest. Vzz is the tensor's principal value of largest size. A coupling is the size of eQVzz/h, for the isotope's tabulated quadrupole moment Q (Stone, IAEA, INDC(NDS)-0833, 2021). A site's number counts its element's sites in the structure's order.", "Our tests had no ²H, and no ¹⁴N in a molecule. Where water or a CH₃, NH₃ or NH₄ group turns, a measured coupling is an average, and can be far smaller.", "The remaining notes are on the crystal's structure and ground state.", "r²SCAN+rVV10 puts Cu's and Ag's filled d levels too high, so such a compound's gap is typically 0.6 to 1.1 eV too narrow, and can close."], "caution": "Some of these results are doubtful; see the notes after them.", "structure": {"cell": {"a": 10.426, "b": 5.538, "c": 16.339, "beta": 92.66}, "sites": [["Ag", "2a", 0.1918, 0, 0.4064], ["Ag", "2a", 0.1476, 0.512, 0.5561], ["Ag", "2a", 0.345, 0.5803, 0.4386], ["Ag", "2a", 0.3061, 0.0969, 0.5772], ["C", "2a", 0.0279, 0.8893, 0.7307], ["C", "2a", 0.033, 0.6109, 0.8745], ["C", "2a", 0.0567, 0.2978, 0.1375], ["C", "2a", 0.0607, 0.4313, 0.2086], ["C", "2a", 0.1225, 0.5734, 0.813], ["C", "2a", 0.1209, 0.7146, 0.7422], ["C", "2a", 0.3802, 0.0403, 0.1275], ["C", "2a", 0.4011, 0.9844, 0.2104], ["C", "2a", 0.4345, 0.2495, 0.0932], ["C", "2a", 0.4704, 0.8444, 0.7729], ["C", "2a", 0.475, 0.1365, 0.26], ["C", "2a", 0.4898, 0.8984, 0.8548], ["As", "2a", -0.0015, 0.0363, 0.6257], ["As", "2a", 0.5066, 0.0511, 0.3727], ["O", "2a", -0.0079, 0.3406, 0.6347], ["O", "2a", 0.0273, 0.4779, 0.9416], ["O", "2a", 0.1441, 0.4272, 0.411], ["O", "2a", 0.1128, 0.9463, 0.5622], ["O", "2a", 0.2137, 0.2493, 0.8822], ["O", "2a", 0.2578, 0.6981, 0.1089], ["O", "2a", 0.2844, 0.3409, 0.7637], ["O", "2a", 0.2809, 0.9297, 0.0041], ["O", "2a", 0.3844, 0.1527, 0.4286], ["O", "2a", 0.3539, 0.6724, 0.592], ["O", "2a", 0.4168, 0.313, 0.0151], ["O", "2a", 0.5106, 0.7453, 0.3763], ["N", "2a", 0.2125, 0.3793, 0.8194], ["N", "2a", 0.3019, 0.879, 0.0778], ["H", "2a", 0.0948, 0.3535, 0.9381], ["H", "2a", 0.1338, 0.5693, 0.2175], ["H", "2a", 0.1235, 0.3332, 0.0902], ["H", "2a", 0.1916, 0.6789, 0.697], ["H", "2a", 0.3606, 0.8195, 0.2338], ["H", "2a", 0.3587, 0.1909, 0.9893], ["H", "2a", 0.4127, 0.9655, 0.7342], ["H", "2a", 0.4474, 0.0586, 0.88]], "relaxed_in": "r²SCAN+rVV10", "starting_structure": "a measured one from the Crystallography Open Database"}, "values": {"sites": {"Ag1": {"Vzz_1e21_V_per_m2": -12.1, "asymmetry": 0.74}, "Ag2": {"Vzz_1e21_V_per_m2": 5.8, "asymmetry": 0.77}, "Ag3": {"Vzz_1e21_V_per_m2": -8.03, "asymmetry": 0.49}, "Ag4": {"Vzz_1e21_V_per_m2": -12.0, "asymmetry": 0.43}, "C1": {"Vzz_1e21_V_per_m2": -1.54, "asymmetry": 0.72}, "C2": {"Vzz_1e21_V_per_m2": -3.39, "asymmetry": 0.51}, "C3": {"Vzz_1e21_V_per_m2": 2.16, "asymmetry": 0.39}, "C4": {"Vzz_1e21_V_per_m2": 3.77, "asymmetry": 0.13}, "C5": {"Vzz_1e21_V_per_m2": 2.84, "asymmetry": 0.48}, "C6": {"Vzz_1e21_V_per_m2": 3.54, "asymmetry": 0.37}, "C7": {"Vzz_1e21_V_per_m2": 2.83, "asymmetry": 0.5}, "C8": {"Vzz_1e21_V_per_m2": 3.24, "asymmetry": 0.35}, "C9": {"Vzz_1e21_V_per_m2": -3.37, "asymmetry": 0.44}, "C10": {"Vzz_1e21_V_per_m2": 3.92, "asymmetry": 0.2}, "C11": {"Vzz_1e21_V_per_m2": -1.6, "asymmetry": 0.81}, "C12": {"Vzz_1e21_V_per_m2": 2.21, "asymmetry": 0.41}, "As1": {"Vzz_1e21_V_per_m2": -4.07, "asymmetry": 0.15, "Vzz_axis": "at 67° to its shortest bond (to O)", "isotope": "75As", "quadrupole_coupling_size_MHz": 30.6, "highest_NQR_line_MHz": 15.4}, "As2": {"Vzz_1e21_V_per_m2": -4.04, "asymmetry": 0.43, "Vzz_axis": "at 62° to its shortest bond (to O)", "isotope": "75As", "quadrupole_coupling_size_MHz": 30.4, "highest_NQR_line_MHz": 15.7}, "O1": {"Vzz_1e21_V_per_m2": 11.0, "asymmetry": 0.5, "isotope": "17O", "quadrupole_coupling_size_MHz": 6.82, "highest_NQR_line_MHz": 1.96}, "O2": {"Vzz_1e21_V_per_m2": 13.7, "asymmetry": 0.46, "isotope": "17O", "quadrupole_coupling_size_MHz": 8.46, "highest_NQR_line_MHz": 2.44}, "O3": {"Vzz_1e21_V_per_m2": 11.7, "asymmetry": 0.22, "isotope": "17O", "quadrupole_coupling_size_MHz": 7.24, "highest_NQR_line_MHz": 2.15}, "O4": {"Vzz_1e21_V_per_m2": 11.5, "asymmetry": 0.47, "isotope": "17O", "quadrupole_coupling_size_MHz": 7.1, "highest_NQR_line_MHz": 2.05}, "O5": {"Vzz_1e21_V_per_m2": 19.8, "asymmetry": 1.0, "isotope": "17O", "quadrupole_coupling_size_MHz": 12.3, "highest_NQR_line_MHz": 3.24}, "O6": {"Vzz_1e21_V_per_m2": -21.8, "asymmetry": 0.71, "isotope": "17O", "quadrupole_coupling_size_MHz": 13.5, "highest_NQR_line_MHz": 3.75}, "O7": {"Vzz_1e21_V_per_m2": -21.9, "asymmetry": 0.7, "isotope": "17O", "quadrupole_coupling_size_MHz": 13.5, "highest_NQR_line_MHz": 3.76}, "O8": {"Vzz_1e21_V_per_m2": -20.4, "asymmetry": 0.9, "isotope": "17O", "quadrupole_coupling_size_MHz": 12.6, "highest_NQR_line_MHz": 3.39}, "O9": {"Vzz_1e21_V_per_m2": 11.7, "asymmetry": 0.49, "isotope": "17O", "quadrupole_coupling_size_MHz": 7.25, "highest_NQR_line_MHz": 2.08}, "O10": {"Vzz_1e21_V_per_m2": 12.3, "asymmetry": 0.25, "isotope": "17O", "quadrupole_coupling_size_MHz": 7.6, "highest_NQR_line_MHz": 2.25}, "O11": {"Vzz_1e21_V_per_m2": 13.7, "asymmetry": 0.49, "isotope": "17O", "quadrupole_coupling_size_MHz": 8.49, "highest_NQR_line_MHz": 2.44}, "O12": {"Vzz_1e21_V_per_m2": 10.9, "asymmetry": 0.61, "isotope": "17O", "quadrupole_coupling_size_MHz": 6.74, "highest_NQR_line_MHz": 1.9}, "N1": {"Vzz_1e21_V_per_m2": -2.2, "asymmetry": 0.46, "isotope": "14N", "quadrupole_coupling_size_MHz": 1.09, "highest_NQR_line_MHz": 0.942}, "N2": {"Vzz_1e21_V_per_m2": -2.13, "asymmetry": 0.35, "isotope": "14N", "quadrupole_coupling_size_MHz": 1.05, "highest_NQR_line_MHz": 0.881}, "H1": {"Vzz_1e21_V_per_m2": 3.1, "asymmetry": 0.15, "isotope": "2H", "quadrupole_coupling_size_MHz": 0.214, "highest_NQR_line_MHz": 0.169}, "H2": {"Vzz_1e21_V_per_m2": 2.83, "asymmetry": 0.05, "isotope": "2H", "quadrupole_coupling_size_MHz": 0.195, "highest_NQR_line_MHz": 0.149}, "H3": {"Vzz_1e21_V_per_m2": 2.89, "asymmetry": 0.06, "isotope": "2H", "quadrupole_coupling_size_MHz": 0.2, "highest_NQR_line_MHz": 0.153}, "H4": {"Vzz_1e21_V_per_m2": 2.7, "asymmetry": 0.04, "isotope": "2H", "quadrupole_coupling_size_MHz": 0.187, "highest_NQR_line_MHz": 0.142}, "H5": {"Vzz_1e21_V_per_m2": 2.84, "asymmetry": 0.05, "isotope": "2H", "quadrupole_coupling_size_MHz": 0.196, "highest_NQR_line_MHz": 0.15}, "H6": {"Vzz_1e21_V_per_m2": 3.04, "asymmetry": 0.14, "isotope": "2H", "quadrupole_coupling_size_MHz": 0.21, "highest_NQR_line_MHz": 0.165}, "H7": {"Vzz_1e21_V_per_m2": 2.78, "asymmetry": 0.05, "isotope": "2H", "quadrupole_coupling_size_MHz": 0.192, "highest_NQR_line_MHz": 0.146}, "H8": {"Vzz_1e21_V_per_m2": 2.92, "asymmetry": 0.07, "isotope": "2H", "quadrupole_coupling_size_MHz": 0.202, "highest_NQR_line_MHz": 0.155}}}, "ground_state": {"method": "r²SCAN+rVV10", "program": "dft", "energy_above_hull_meV_per_atom": 433, "magnetic_order": "none"}, "notes_on_the_results": {"notes": ["By Löwdin's projections, As1's p orbital along the axis of Vzz holds 0.81 electrons, and the two across it 0.66 each on average; As2's p orbital along the axis of Vzz holds 0.80 electrons, and the two across it 0.66 each on average. These counts move charge from anions to cations, so they compare only between sites with like neighbours, and to about 0.03 electron. In our tests an imbalance of under 0.2 electron followed the gradient poorly.", "Where the asymmetry is near 1, Vzz's sign and axis say little."]}, "run_times": {"this_property": ["r²SCAN+rVV10 single point with electric field gradients (80 atoms, 48 k-points): 52 s on 16 vCPUs (AMD EPYC).", "r²SCAN+rVV10 single point (80 atoms, 48 k-points): 3.6 min on 16 vCPUs (Intel Xeon).", "Together these used 71 vCPU-minutes."]}}